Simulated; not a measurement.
{"formula": "Ba3MgTa2O9", "space_group": "P-3m1", "property": "point defect", "of": {"defect": "Mg on Ba's site", "site": ["Ba", "1a", 0, 0, 0]}, "method": {"name": "HSE06 supercell at one k-point, with the atoms held where r²SCAN left them after a search in PBEsol, and corrected for its size", "program": "VASP 6.6.1, with our DFT code for the band gap and the permittivities, and pydefect 0.10.1 for the correction", "known_error": "This sort of defect wasn't checked systematically, but donors' levels deeper than 0.1 eV were 0.3 eV from measured ones on average, and anion vacancies' 0.5 eV; it binds localised holes less deeply than our study in r²SCAN, by up to 2 eV in the widest gaps."}, "notes": ["An electron that might trap itself beside it wasn't sought.", "The remaining notes are on the crystal's structure and ground state.", "In a wide-gap oxide of Ti, V, Nb, Ta, Mo or W, the gap in r²SCAN is typically 0 to 15% below the measured edge of absorption, by our tests."], "caution": "Some of these results are doubtful; see the notes after them.", "values": {"stable_charges": null, "transition_levels": null}, "structure": {"cell": {"a": 5.781, "c": 7.103}, "sites": [["Ba", "1a", 0, 0, 0], ["Ba", "2d", "1/3", "2/3", 0.3363], ["Mg", "1b", 0, 0, 0.5], ["Ta", "2d", "1/3", "2/3", 0.823], ["O", "3e", 0.5, 0, 0], ["O", "6i", 0.1719, 0.8281, 0.6752]], "relaxed_in": "r²SCAN", "starting_structure": "a measured one from the Crystallography Open Database"}, "ground_state": {"method": "r²SCAN", "program": "our DFT code", "energy_above_hull_meV_per_atom": 0, "magnetic_order": "none"}, "notes_on_the_results": {"notes": ["Charges from +2 to −2 were calculated, in a supercell of 90 atoms whose images lie 10.0 Å apart. There, at one mean-value k-point, away from Γ, VASP relaxed 19 defect structures with PBEsol, and then, with r²SCAN, the best at each charge that the defect held. A relaxation stops, often at its first step in the second functional, once it is predicted to gain under 4 meV more in the first or 8 meV in the second, and that gain is counted. One that runs out of steps may have up to 50 meV left. The size correction (after Kumagai and Oba) uses a static permittivity of 23 to 30 by axis. Of two sites it is on the one that is lowest at a charge of 0, by 0.02 eV in PBEsol. Its other charges were started only there, and on another site its levels may differ.", "VASP then ran HSE06 on three of the defect's structures and on the perfect cell, with the atoms held. Those are the states that were stable in r²SCAN or might become so, and the hybrid hasn't tested any other charge. The valence-band top is the perfect cell's highest level, moved by r²SCAN's step from its k-point to the true top, and the gap of 4.9 eV is HSE06's by our DFT code. These values leave out spin–orbit coupling, which narrows the ground state's gap by 0.09 eV.", "Its levels in HSE06 aren't settled, since the study in r²SCAN, with self-interaction taken out, traps a hole on it, and the hybrid binds it less than that study does, and by under 0.6 eV if at all, on a structure from that study.", "Counting from the valence-band top, the study from r²SCAN's energies, in the same gap, has (+1/0) at 0.75 eV. That study's energy at a charge of +1 isn't plain r²SCAN's, whose self-interaction tends to spread a carrier. The trapped hole's energy is taken from its orbital, as calculated in the same structure without that carrier.", "These further numbers aren't settled. By HSE06's own states, at +2, +1 and 0, (+1/0) lies 0.43 eV above the valence-band top."]}, "run_times": {"this_property": ["Our DFT code, r²SCAN single point (15 atoms, 4×4×4 k-mesh): 9 s on 4 vCPUs (AMD EPYC).", "Our DFT code, HSE06 single point with band energies (15 atoms, 36 k-points, bands at 1 k-point): 26 s on 16 vCPUs (AMD EPYC).", "Our DFT code, r²SCAN single point with band energies (15 atoms, 100 k-points, bands at 4 k-points): 12 s on 4 vCPUs (AMD EPYC).", "Our DFT code, r²SCAN DFPT Γ-point phonons, permittivity and Born charges with their ground state (15 atoms, 4×4×4 k-mesh, further k-points of its own for the field's response): 30 s on 16 vCPUs (AMD EPYC).", "pydefect, finite-size charge corrections, 30 runs: 2 to 5 s each on 4 vCPUs, summing to 90 s.", "Its runs, timed or not, include those on the perfect crystal, and the semilocal search for the defect's structures."]}}